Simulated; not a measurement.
{"formula": "Zr2TiIr2", "space_group": "Immm", "property": "Mössbauer parameters", "of": {"nucleus": "193Ir"}, "method": {"name": "r²SCAN", "program": "dft", "known_error": "These runs use's own PAW data, which differ from the ground state's."}, "notes": ["Spin–orbit coupling is left out, which can move the gradients at and beside Ir. In our tests it moved some heavy elements' by next to nothing, and Bi's in Bi₂Se₃ by over half."], "values": {"sites": {"Ir": {"isomer_shift_mm_per_s": 2.2, "quadrupole_splitting_mm_per_s": -2.31, "Vzz_1e21_V_per_m2": -14.7, "asymmetry": 0.31, "Vzz_axis": "along b (towards a neighbouring Ir)"}}}, "structure": {"cell": {"a": 4.058, "b": 5.615, "c": 8.15}, "sites": [["Zr", "4i", 0, 0, 0.2981], ["Ti", "2b", 0, 0.5, 0.5], ["Ir", "4g", 0, 0.2632, 0]], "relaxed_in": "r²SCAN", "starting_structure": "a calculated one from the Alexandria database"}, "ground_state": {"method": "r²SCAN", "program": "dft", "energy_above_hull_meV_per_atom": 64, "magnetic_order": "none"}, "notes_on_the_results": {"notes": ["The parameters are for atoms at rest. Velocities are for the γ ray of 73 keV. The splitting has the sign of eQVzz, for the ground level's tabulated quadrupole moment Q of +751 mb (Stone, IAEA, INDC(NDS)-0833, 2021).", "By Löwdin's projections in the DFT code, Ir's d orbitals hold 7.99 electrons, and dxy + dx²−y² − (dxz + dyz)/2 − dz² is +0.10, with z along the axis of Vzz. These counts move charge from anions to cations, so they compare only between sites with like neighbours, and to about 0.03 electron. A positive imbalance makes Vzz more positive, but uneven p orbitals, which aren't counted, often outweigh it.", "The isomer shift is against Ir metal, from the density at the nucleus by a straight line that is fitted to the measured shifts of 7 sites. So few sites make the known error itself unsure, and five of them are complex ions, which we calculated in salts of our own choice."]}, "run_times": {"this_property": ["r²SCAN single point with electric field gradients (5 atoms, 4,000 k-points): 1.7 min on 4 vCPUs (Intel Xeon).", "r²SCAN single point with electric field gradients on a coarser k-mesh as a check (5 atoms, 2,048 k-points): 31 s on 4 vCPUs (Intel Xeon).", "r²SCAN single point (5 atoms, 864 k-points): 17 s on 4 vCPUs (AMD EPYC).", "Together these used 9.9 vCPU-minutes."]}}